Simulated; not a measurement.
{"conductor": "TaN (WC type)", "boundary": "(20-25) twin boundary", "disorientation_deg": 76, "series": ["The resistance of grain boundaries in TaN (WC type): twins by 180° on planes through [1-210]", "The resistance of the (20-25) twin boundary in WC type conductors"], "method": "Landauer transmission at zero bias between two semi-infinite perfect crystals, from plane-wave PAW DFT in our DFT code, in r²SCAN, PBEsol and LAK (the meta-GGA of Lebeda, Aschebrock and Kümmel), all on one structure. The junction's potential comes from a slab of 262 atoms, with about 25 Å or more of each crystal, k-points that span 57 Å or more, Fermi–Dirac occupations at 300 K and no search for lower electronic states. Each crystal's potential comes from a bulk run of its own. The plane waves fade out smoothly around 510 eV in r²SCAN, 480 eV in PBEsol and 570 eV in LAK. The conductance per area, G, is averaged over the electrons' energies at 300 K, with the atoms at rest, and is summed over 1,093 inequivalent k-points in r²SCAN, which the program refined. With G₁ and G₂ the perfect crystals' ballistic conductances, the specific resistance is 1/G − (1/G₁ + 1/G₂)/2, a formula that takes the arriving electrons' directions to be randomised. 1 fΩ m² is 10⁻¹⁵ Ω m². In r²SCAN, PBEsol and LAK we left out the program's second self-consistent run, at 300 K and on refined k-points.", "structure_found_by": "The clean boundary is flat, ordered and at 0 K. 3,168 trials on interatomic potentials, ranked by the learned potential PET-MAD, proposed its forms, at the crystal's own composition. r²SCAN relaxed the best in a periodic bicrystal, whose boundaries are about 13 Å apart, and this is the lowest that ended soundly, or the simplest that ties with it. It was then set between two perfect crystals at r²SCAN's lattice, which were held at the offset of that bicrystal's grains, and r²SCAN relaxed the 19 Å between them again, in a slab with about 7 Å or more of each.", "tests": "On 15 ordered grain boundaries in 11 conductors, 25 Å of each crystal in the slab changed the resistance by at most 0.5%. Relaxing a region about 10 Å thicker around each of those boundaries changed its resistance by at most 2%. As a second code, SIESTA with TBtrans repeated 200 of our smaller ordered boundaries in PBEsol, on the same structures and by the same formula. Of those, 95 had a guest, and 183 were drawn at random. It gave no result on 2 more. Our DFT code's whole resistance differed from SIESTA's by a median 1.3%, and by at most 20%.", "lab_check": "We found no usable measurement of the resistance of a boundary or fault in such a compound. On elemental metals' clean boundaries this method missed its lab check, as in earlier studies, since real polycrystals resisted up to several times as much.", "doubts": ["Some of these results are doubtful; see the notes after them."], "results": {"r²SCAN": {"specific_resistance_fOhm_m2": 87.0, "conductance_per_fOhm_m2": 0.007941, "perfect_crystal's_ballistic_conductance_per_fOhm_m2": 0.0257, "percent_of_channels_reflected": 69.1, "program's_estimate_of_the_k_sum's_error_in_the_conductance_percent": 0.8}, "PBEsol": {"specific_resistance_fOhm_m2": 85.7, "conductance_per_fOhm_m2": 0.008737, "perfect_crystal's_ballistic_conductance_per_fOhm_m2": 0.0348, "percent_of_channels_reflected": 74.9, "program's_estimate_of_the_k_sum's_error_in_the_conductance_percent": 0.9}, "LAK": {"specific_resistance_fOhm_m2": 103, "conductance_per_fOhm_m2": 0.006547, "perfect_crystal's_ballistic_conductance_per_fOhm_m2": 0.0202, "percent_of_channels_reflected": 67.6, "program's_estimate_of_the_k_sum's_error_in_the_conductance_percent": 1.0}, "PBEsol+SOC": {"no_result": "It ran out of memory."}}, "range_across_methods_as_percent_of_their_mean": 19.1, "resistivity_that_one_such_boundary_across_a_line_every_10_nm_would_add_uOhm_cm": {"r²SCAN": 870, "PBEsol": 857, "LAK": 1030}, "copper_calculated_likewise": {"boundary": "Σ5 (210)[001] symmetric tilt boundary", "specific_resistance_fOhm_m2": {"r²SCAN": 0.142, "PBEsol": 0.14, "LAK": 0.146}, "this_boundary's_over_that": {"r²SCAN": 610, "PBEsol": 610, "LAK": 710}}, "the_boundary": {"about": "In r²SCAN, for the clean boundary in the periodic bicrystal. A bond joins unlike atoms within 2.78 Å. An atom is disturbed if its neighbours lie, as a root mean square, over a tenth of the shortest bond from their places in either grain.", "lattice_constants_A": [2.937, 2.937, 2.885], "energy_J_m2": 2.211, "excess_volume_A3_per_A2": 0.46, "repeat's_area_A2": 41.0, "the_boundary's_plane_is": "no mirror or glide plane", "disturbed_atoms_per_nm2": 48.8, "net_bonds_missing_per_nm2": 17.1, "shortest_distances_A": {"bicrystal": {"N–N": 2.48, "N–Ta": 2.08, "Ta–Ta": 2.78}, "bulk": {"N–N": 2.88, "N–Ta": 2.23, "Ta–Ta": 2.88}}}, "its_electrons": {"method": "r²SCAN", "percent_reflected_at_0.15_eV_below_the_Fermi_level_at_it_and_0.15_eV_above": [59, 69, 81], "least_and_most_Bader_charge_e": {"between_the_crystals": {"N": [-1.69, -1.62], "Ta": [1.01, 1.99]}, "in_the_lower_crystal": {"N": -1.66, "Ta": 1.66}}}, "structure": {"repeat_in_the_plane_A": [[2.9365, 0.0, 0.0], [1.4683, 13.9632, 0.0]], "lower_crystal": {"fills_the_heights_below_A": 3.188, "vectors_A": [[-2.9365, 0.0, 0.0], [1.4683, -13.9632, 0.0], [0.0, -5.8237, 0.5254]], "atoms_A": [["Ta", 3.671, 11.096, 6.121], ["N", 3.671, 12.044, 8.135]]}, "atoms_between_A": [["N", 3.671, 8.61, 3.42], ["Ta", 3.671, 12.279, 3.501], ["N", 0.734, 2.781, 3.919], ["Ta", 0.734, 6.476, 4.019], ["N", 2.202, 10.915, 4.477], ["Ta", 0.734, 0.631, 4.535], ["N", 2.202, 5.11, 4.97], ["Ta", 2.202, 8.785, 5.096], ["N", 3.671, 13.226, 5.505], ["Ta", 2.202, 2.96, 5.566], ["N", 3.671, 7.428, 6.059], ["Ta", 3.671, 11.087, 6.156], ["N", 0.734, 1.585, 6.514], ["Ta", 0.734, 5.289, 6.629], ["N", 2.202, 9.731, 7.148], ["Ta", 2.202, 13.407, 7.167], ["N", 2.202, 3.915, 7.539], ["Ta", 2.202, 7.594, 7.748], ["Ta", 2.202, 1.767, 8.162], ["N", 3.671, 12.051, 8.161], ["N", 0.734, 6.229, 8.661], ["Ta", 3.671, 9.908, 8.844], ["N", 0.734, 0.439, 9.141], ["Ta", 0.734, 4.043, 9.185], ["Ta", 2.202, 12.292, 9.82], ["N", 2.202, 8.524, 9.832], ["N", 2.202, 2.741, 10.065], ["Ta", 2.202, 6.348, 10.369], ["Ta", 2.202, 0.704, 10.822], ["N", 3.671, 10.92, 10.824], ["N", 0.734, 4.921, 11.063], ["Ta", 3.671, 8.664, 11.549], ["N", 2.202, 13.392, 11.621], ["Ta", 2.202, 3.644, 11.987], ["N", 2.202, 7.237, 12.37], ["Ta", 2.202, 11.12, 12.46], ["Ta", 0.734, 0.521, 13.4], ["N", 0.734, 4.271, 13.455], ["N", 3.671, 10.049, 13.667], ["Ta", 0.734, 6.488, 13.877], ["N", 2.202, 1.842, 14.491], ["Ta", 3.671, 12.203, 14.567], ["Ta", 2.202, 4.023, 14.972], ["N", 2.202, 7.638, 15.004], ["Ta", 2.202, 9.776, 15.365], ["N", 2.202, 13.559, 15.492], ["N", 0.734, 5.38, 15.947], ["Ta", 0.734, 1.702, 16.056], ["N", 3.671, 11.147, 16.458], ["Ta", 3.671, 7.494, 16.562], ["N", 2.202, 3.07, 17.013], ["Ta", 3.671, 13.336, 17.121], ["N", 2.202, 8.867, 17.503], ["Ta", 2.202, 5.187, 17.613], ["Ta", 2.202, 10.982, 18.107], ["N", 0.734, 0.744, 18.077], ["N", 0.734, 6.558, 18.579], ["Ta", 0.734, 2.878, 18.673], ["N", 3.671, 12.358, 19.102], ["Ta", 3.671, 8.69, 19.179], ["N", 2.202, 4.242, 19.635], ["Ta", 2.202, 0.553, 19.726], ["N", 2.202, 10.057, 20.142], ["Ta", 2.202, 6.379, 20.239], ["N", 0.734, 1.923, 20.685], ["Ta", 2.202, 12.192, 20.759], ["N", 3.671, 7.745, 21.199], ["Ta", 0.734, 4.062, 21.294], ["N", 3.671, 13.562, 21.729], ["Ta", 3.671, 9.879, 21.812]], "upper_crystal": {"fills_the_heights_above_A": 22.034, "vectors_A": [[2.9365, 0.0, 0.0], [-1.4683, 13.9632, 0.0], [0.0, 5.8237, 0.5254]], "atoms_A": [["Ta", 0.734, 2.867, 18.663], ["N", 0.734, 1.919, 20.677]]}}, "notes_on_the_results": {"doubts": ["In r²SCAN, PBEsol and LAK: a crystal has few channels. "]}, "run_times": ["r²SCAN relaxation between two leads, in our DFT code (122 atoms): 26 s on one H100.", "r²SCAN transmission in our DFT code (262 atoms): 660 s on one H100.", "PBEsol transmission in our DFT code (262 atoms): 586 s on one H100.", "LAK transmission in our DFT code (262 atoms): 726 s on one H100.", "transmission in our DFT code, with no result as it ran out of memory, 2 runs: 39 to 49 s each on one H100.", "PBEsol+SOC transmission in our DFT code, in which at least one calculation stopped for want of memory, 2 runs: 3 to 4 s each on 32 vCPUs (AMD EPYC)."]}